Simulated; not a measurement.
{"property": "the formation energy and dipole of a step, from a vicinal face", "crystal": "hcp Ru", "terrace": "(0001)", "step": "the close-packed steps (A and B in turn)", "vicinal_face": "(01-19)", "PBEsol_sizes_ang": {"terraces' width": 10.47, "step's period": 2.69, "step's height": 2.12}, "series": ["The close-packed steps (A and B in turn) on Ru(0001), by the terraces' width", "The close-packed steps (A and B in turn) between (0001) terraces, on the (01-19) faces of hcp crystals, by the crystal"], "method": "Plane-wave PAW DFT in VASP 6.6.1, in r²SCAN+rVV10, PBEsol, RPBE and LDA, with the dataset Ru (made for PBE), a cutoff of 400 eV and 0.3 eV of first-order Methfessel–Paxton smearing, from which the energies are extrapolated to none. In rVV10, b is 11.95. PBEsol relaxed the atoms, keeping their symmetry, until no force passed 0.008 eV/Å, with rough real-space projectors and 15 k-points in the whole zone. Each method's energy is a single point on that structure, stretched to the method's own bulk lattice, on 75 k-points in PBEsol and as dense a mesh in the others. Each slab's energy includes a small correction for the truncation of its Ewald sum. The runs have no spin. There is no spin–orbit, zero-point or thermal term. No reconstruction was tried, though some real faces and edges have one.", "definitions": "A vicinal face is a regular staircase of terraces and steps, each one layer high. The step's energy is the face's energy less that of its terraces, for each period or length of step, so it includes the steps' interaction at this spacing. The terraces' part is read from a straight line through the energies of relaxed flat slabs of 4 to 12 layers, whose single points have 1681 k-points, at as many Ru atoms for the area projected on the terrace. That fit, and the mean that gives the terrace's work function, weight the thicker slabs more. The crystal's two sorts of layer take turns, so the values are means over the two steps of a cell. The dipole is the fall in the work function from the flat terrace's, times the face's area for each period of step and the vacuum's permittivity, and is positive with its positive end outward. Each slab was cut from the bulk crystal with a centre of inversion, so that its two faces are alike, and no atom is held. Lengths are in Å, and atoms are listed from the outermost in. Neighbours are those within 3.15 Å as cut. An atom's move and the mean change in its distances to them are from the slab as cut. Its d centre is the mean energy of its filled d states, relative to the Fermi level.", "known_errors": "This method missed our check against 13 measured step energies, some of which are free energies at high temperature. r²SCAN+rVV10's median error was 17% (PBEsol 11%, LDA 14%, RPBE 41%), within our mark of 20%, but only 61% of clearly different pairs came in the right order, where we asked for 80%. Its eight values on Cu, Ag, Pt and Pb were all within 20%, and two on TiN(100) within 31%. On Nb(110) it was five times the measured value, whose surface probably held oxygen. Its dipoles were 28% under the measured one on Cu(111), and 76% under on Pt(111). In PBEsol tests, steps' energies on Cu(111), Cu(100), Ru(0001), Mo(110) and Ir(111) stayed within ±1.5% in slabs 16 to 24 Å thick. Al's were up to 17% higher at 18 Å than at 24 Å with a denser k-mesh and wider smearing, and their dipoles were up to 3.5 times as large, or of the other sign. From 24 to 36 Å, four of Al's then stayed within ±3%, though their dipoles still moved by 10 to 28%. One on Ir(110) varied by ±9% from 18 to 30 Å, one on Pb(100) by ±10% from 18 to 24 Å, and one on Pb(111) by ±13% from 18 to 36 Å. On wide terraces of Cu and Ag, a k-mesh 1.7 times as dense each way moved them by 1 to 3%. Relaxing in each method moved those on Cu, Ru, Mo and TiN(100) by at most 0.5%. None of 13 steps found a lower structure when shaken in a cell twice as long.", "step_energy_meV_per_period": {"r²SCAN+rVV10": 620, "PBEsol": 619, "RPBE": 511, "LDA": 645}, "step_energy_meV_per_ang": {"r²SCAN+rVV10": 229.4, "PBEsol": 230.3, "RPBE": 187.3, "LDA": 241.2}, "agreement": "The methods agree on its sign, and their range is 22% of their mean.", "changes_in_PBEsol's_energy_per_period_in_numerical_checks": {"a slab about 13 Å thick in place of 18": "-50 meV (8%)", "a k-mesh about 1.25 times as coarse each way": "+5 meV (1%)", "the two flat slabs of the nearest thicknesses in place of the line through all": "-12 meV (2%)"}, "trial_with_spin": "In r²SCAN+rVV10, on the relaxation's k-mesh and begun with 1 μB on each transition-metal atom, the thinner slab kept no moment over 0.05 μB.", "vicinal_face's_surface_energy_J_per_m2": {"r²SCAN+rVV10": 3.458, "PBEsol": 3.312, "RPBE": 2.621, "LDA": 3.49}, "vicinal_face's_work_function_eV": {"r²SCAN+rVV10": 4.84, "PBEsol": 4.88, "RPBE": 4.57, "LDA": 5.12}, "step_dipole_debye_per_period": {"r²SCAN+rVV10": 0.204, "PBEsol": 0.199, "RPBE": 0.183, "LDA": 0.193}, "change_in_PBEsol's_dipole_on_the_thinner_slab": "+0.000 debye (0%)", "in_PBEsol": {"missing_neighbours_per_period_beyond_the_terraces'": 2.0, "estimate_from_the_terrace's_energy_and_square_roots_of_neighbour_counts_meV_per_period": 883, "fall_in_the_step's_energy_by_relaxation_meV_per_period": 113, "slab": {"face": "(01-19)", "atoms": {"Ru": 76}, "thickness_in_the_terrace's_layers": 8.4, "cell_ang": [[2.687, 0.0, 0.0], [1.343, 21.365, 0.0], [0.0, 0.0, 29.1]], "upper_face's_atoms_that_lack_neighbours": ["Ru at 0.67 4.91 22.99; 7 neighbours; moved by +0.00 -0.09 -0.13; bonds -2.6%; d centre -2.59 eV", "Ru at 2.02 15.21 22.90; 7 neighbours; moved by +0.00 -0.09 -0.14; bonds -2.6%; d centre -2.56 eV", "Ru at 2.02 2.74 22.57; 9 neighbours; moved by +0.00 +0.03 -0.09; bonds -1.7%; d centre -2.88 eV", "Ru at 3.36 13.05 22.50; 9 neighbours; moved by +0.00 +0.04 -0.09; bonds -1.5%; d centre -2.85 eV", "Ru at 0.67 0.44 22.13; 9 neighbours; moved by +0.00 +0.00 -0.07; bonds -0.8%; d centre -2.73 eV", "Ru at 2.02 10.73 22.05; 9 neighbours; moved by +0.00 +0.00 -0.07; bonds -0.9%; d centre -2.74 eV", "Ru at 3.36 19.54 21.68; 9 neighbours; moved by +0.00 +0.02 -0.06; bonds -1.2%; d centre -2.80 eV", "Ru at 0.67 8.48 21.61; 9 neighbours; moved by +0.00 +0.03 -0.05; bonds -1.1%; d centre -2.79 eV", "Ru at 2.02 17.27 21.29; 10 neighbours; moved by +0.00 +0.03 +0.01; bonds -0.2%; d centre -2.84 eV", "Ru at 2.02 6.21 21.24; 11 neighbours; moved by +0.00 +0.03 +0.04; bonds -0.1%; d centre -3.09 eV"]}}, "terrace's_surface_energy_J_per_m2": {"r²SCAN+rVV10": 3.179, "PBEsol": 3.027, "RPBE": 2.391, "LDA": 3.19}, "terrace's_work_function_eV": {"r²SCAN+rVV10": 5.11, "PBEsol": 5.14, "RPBE": 4.81, "LDA": 5.37}, "bulk_lattices_ang": {"r²SCAN+rVV10": {"a": 2.701, "c": 4.253}, "PBEsol": {"a": 2.687, "c": 4.235}, "RPBE": {"a": 2.728, "c": 4.299}, "LDA": {"a": 2.675, "c": 4.219}}, "run_times": ["r²SCAN+rVV10 fit of a bulk lattice, in VASP (2 atoms): 517 s on 16 vCPUs (AMD EPYC).", "PBEsol fit of a bulk lattice, in VASP (2 atoms): 189 s on 16 vCPUs (AMD EPYC).", "RPBE fit of a bulk lattice, in VASP (2 atoms): 158 s on 16 vCPUs (AMD EPYC).", "LDA fit of a bulk lattice, in VASP (2 atoms): 156 s on 16 vCPUs (AMD EPYC).", "PBEsol relaxation of a slab, in VASP, 2 runs (56 to 76 atoms): 954 to 1,429 s each on 32 vCPUs (AMD EPYC).", "r²SCAN+rVV10 single point of a slab, in VASP, 2 runs (56 to 76 atoms): 2,158 to 7,849 s each on 32 vCPUs (AMD EPYC).", "PBEsol relaxation of a slab, in VASP, 9 runs (4 to 12 atoms): 42 to 439 s each on 16 vCPUs (AMD EPYC, Intel Xeon).", "r²SCAN+rVV10 single point of a slab, in VASP, 9 runs (4 to 12 atoms): 128 to 954 s each on 16 vCPUs (AMD EPYC).", "PBEsol single point of a slab, in VASP, 3 runs (56 to 76 atoms): 2,046 to 4,903 s each on 32 vCPUs (AMD EPYC).", "PBEsol single point of a slab, in VASP, 9 runs (4 to 12 atoms): 56 to 566 s each on 16 vCPUs (AMD EPYC).", "RPBE single point of a slab, in VASP (76 atoms): 4,052 s on 32 vCPUs (AMD EPYC).", "RPBE single point of a slab, in VASP, 9 runs (4 to 12 atoms): 51 to 303 s each on 16 vCPUs (AMD EPYC).", "LDA single point of a slab, in VASP (76 atoms): 4,314 s on 32 vCPUs (AMD EPYC).", "LDA single point of a slab, in VASP, 9 runs (4 to 12 atoms): 35 to 396 s each on 16 vCPUs (AMD EPYC)."]}